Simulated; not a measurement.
{"series": "Ge on C's site in different crystals", "what_changes": "the host, in order of its band gap", "about": "These values are gathered from the members' own records, and the series may have further members that aren't given here. A pair of members is compared in the methods that have both. The methods disagree on it if two put it in opposite orders, each by more than any stated margin, and it's otherwise too close to tell if one is within that margin. Signs are counted likewise. A percentage is null where the mean size is within the margin. Agreement between methods doesn't show that they're right.", "quantities": [{"quantity": "the donor level, at which it stops being positive, in eV below the conduction-band bottom", "methods_and_checks": ["Each member is one guest atom in a supercell at one k-point, corrected for the cell's size, and usually by a larger cell in r²SCAN, which in narrow gaps has four. With VASP its structures were searched for in PBEsol and relaxed in r²SCAN, with rVV10 where that is named. The hybrids HSE06 and DD-RSH-CAM, in our DFT code, start mainly from those and from each other's, and r²SCAN's levels are set against HSE06's band edges, so the three aren't independent. Spin–orbit coupling is left out. Where an element has several sites, members may be on different ones. A value that isn't settled is left out, and the members' own records have further doubts. On 104 measured levels r²SCAN was 14% of the gap off on average, which passed our mark. It missed on 3d metals on a site and in Ge. On 105 measured levels HSE06 was 13% of the gap off on average, which passed our mark. It missed on 3d metals on a site, on interstitials and in Ge. On 98 measured levels DD-RSH-CAM was 16% of the gap off on average, which passed our mark. It missed on 3d metals on a site, on interstitials, in Ge, on single acceptors, on interstitial hydrogen and on 3d metals. The tests of the method as it's run here weren't blind: the calculation, and our rules for which values count, were refined after results on those cases had been seen, though nothing was fitted to them. In earlier blind tests against measurement, all three passed our mark on hydrogen and missed it on single donors, and r²SCAN passed it on 3d metals and missed it on single acceptors. A level in the gap is never negative, so the tally of signs says nothing here."], "members": [{"member": "SiC (F-43m)", "r²SCAN": 1.57, "HSE06": 1.79, "DD-RSH-CAM": 1.84}, {"member": "SiC (P6_3mc)", "r²SCAN": 2.49, "HSE06": 2.74, "DD-RSH-CAM": 2.77}, {"member": "B4C (Cm)", "note": "None was found in each method."}, {"member": "C (Fd-3m)", "note": "None was found in r²SCAN and HSE06. It isn't settled in DD-RSH-CAM."}, {"member": "Si2CN4 (Aea2)", "note": "It rests on a trapped carrier's orbital in r²SCAN.", "r²SCAN": 4.98, "HSE06": 5.45, "DD-RSH-CAM": 6.16}], "agreement": {"margin": 0.05, "all methods": {"on_each_member's_sign": {"agree": 3, "disagree": 0}, "on_each_pair's_order": {"agree": 3, "disagree": 0}}, "HSE06 against r²SCAN": {"on_each_member's_sign": {"agree": 3, "disagree": 0}, "on_each_pair's_order": {"agree": 3, "disagree": 0}, "mean_difference": 0.313, "mean_absolute_difference_as_percent_of_the_mean_size": 10.4, "mean_absolute_difference_in_changes_between_members_as_percent_of_their_mean_size": 7.3}, "DD-RSH-CAM against r²SCAN": {"on_each_member's_sign": {"agree": 3, "disagree": 0}, "on_each_pair's_order": {"agree": 3, "disagree": 0}, "mean_difference": 0.577, "mean_absolute_difference_as_percent_of_the_mean_size": 19.1, "mean_absolute_difference_in_changes_between_members_as_percent_of_their_mean_size": 26.7}}}, {"quantity": "the acceptor level, at which it turns negative, in eV above the valence-band top", "methods_and_checks": ["Each member is one guest atom in a supercell at one k-point, corrected for the cell's size, and usually by a larger cell in r²SCAN, which in narrow gaps has four. With VASP its structures were searched for in PBEsol and relaxed in r²SCAN, with rVV10 where that is named. The hybrids HSE06 and DD-RSH-CAM, in our DFT code, start mainly from those and from each other's, and r²SCAN's levels are set against HSE06's band edges, so the three aren't independent. Spin–orbit coupling is left out. Where an element has several sites, members may be on different ones. A value that isn't settled is left out, and the members' own records have further doubts. On 104 measured levels r²SCAN was 14% of the gap off on average, which passed our mark. It missed on 3d metals on a site and in Ge. On 105 measured levels HSE06 was 13% of the gap off on average, which passed our mark. It missed on 3d metals on a site, on interstitials and in Ge. On 98 measured levels DD-RSH-CAM was 16% of the gap off on average, which passed our mark. It missed on 3d metals on a site, on interstitials, in Ge, on single acceptors, on interstitial hydrogen and on 3d metals. The tests of the method as it's run here weren't blind: the calculation, and our rules for which values count, were refined after results on those cases had been seen, though nothing was fitted to them. In earlier blind tests against measurement, all three passed our mark on hydrogen and missed it on single donors, and r²SCAN passed it on 3d metals and missed it on single acceptors. A level in the gap is never negative, so the tally of signs says nothing here."], "members": [{"member": "SiC (F-43m)", "note": "None was found in HSE06 and DD-RSH-CAM. None is counted, though there may be one, in r²SCAN."}, {"member": "SiC (P6_3mc)", "note": "None was found in HSE06 and DD-RSH-CAM. None is counted, though there may be one, in r²SCAN."}, {"member": "B4C (Cm)", "note": "It is (0/−2) in DD-RSH-CAM. None was found in r²SCAN and HSE06.", "DD-RSH-CAM": 3.92}, {"member": "C (Fd-3m)", "note": "None was found in r²SCAN and HSE06. It isn't settled in DD-RSH-CAM."}, {"member": "Si2CN4 (Aea2)", "r²SCAN": 2.79, "HSE06": 2.88, "DD-RSH-CAM": 3.74}]}, {"quantity": "formation energy from the elements at 0 K, with the Fermi level in mid-gap, in eV", "methods_and_checks": ["The guest comes from its element at 0 K, and any atom that it replaces returns to its own, so no compound limits their chemical potentials. The Fermi level is in the middle of HSE06's gap, and each method has its own lowest charge there. The elements have r²SCAN's structures and magnetic orders in each method, but for weak moments and moves worth under 0.05 eV, and any change that r²SCAN found in a larger supercell is added in each. Unless it's noted otherwise, the r²SCAN and rev-vdW-DF2 values are VASP's, shifted by our DFT code's difference from it on single points in r²SCAN. The HSE06 value comes from the same code and supercells as its levels, with no dispersion forces. The rev-vdW-DF2 value comes from single points in VASP on r²SCAN's structures and spins, at each charge within 0.5 eV of the lowest in r²SCAN. HSE06's and rev-vdW-DF2's formation energies haven't been checked against measurements."], "members": [{"member": "SiC (F-43m)", "r²SCAN": 4.65, "HSE06": 4.55, "rev-vdW-DF2": 4.61}, {"member": "SiC (P6_3mc)", "r²SCAN": 4.69, "HSE06": 4.6, "rev-vdW-DF2": 4.66}, {"member": "B4C (Cm)", "r²SCAN": 2.54, "HSE06": 2.48, "rev-vdW-DF2": 2.64}, {"member": "C (Fd-3m)", "note": "The shift of VASP's values is 0.37 eV downwards.", "r²SCAN": 6.83, "HSE06": 6.72, "rev-vdW-DF2": 6.99}, {"member": "Si2CN4 (Aea2)", "r²SCAN": 3.18, "rev-vdW-DF2": 3.04}], "agreement": {"margin": 0.1, "all methods": {"on_each_member's_sign": {"agree": 5, "disagree": 0}, "on_each_pair's_order": {"agree": 9, "disagree": 0, "too_close_to_tell": 1}}, "rev-vdW-DF2 against r²SCAN": {"on_each_member's_sign": {"agree": 5, "disagree": 0}, "on_each_pair's_order": {"agree": 9, "disagree": 0, "too_close_to_tell": 1}, "mean_difference": 0.01, "mean_absolute_difference_as_percent_of_the_mean_size": 2.1, "mean_absolute_difference_in_changes_between_members_as_percent_of_their_mean_size": 7.3}, "HSE06 against r²SCAN": {"on_each_member's_sign": {"agree": 4, "disagree": 0}, "on_each_pair's_order": {"agree": 5, "disagree": 0, "too_close_to_tell": 1}, "mean_difference": -0.09, "mean_absolute_difference_as_percent_of_the_mean_size": 1.9, "mean_absolute_difference_in_changes_between_members_as_percent_of_their_mean_size": 1.2}}}]}